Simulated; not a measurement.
{"formula": "LaCl3", "space_group": "P6_3/m", "property": "dielectric response", "method": {"name": "r²SCAN perturbation theory for the field, and r²SCAN+rVV10 finite displacements for the vibrations, at 0 K", "program": "dft", "known_error": "In our tests against measurements, in r²SCAN, electronic permittivities of main-group and closed-shell compounds were typically 4% too high (65 crystals), and static ones under 20 were 4% off (85, mostly measured at room temperature)."}, "notes": ["The indices and the reflectance, at normal incidence, hold well below the gap and above the vibrations, and the polarisability is by Clausius and Mossotti's relation. A single permittivity is a mean over directions, and the single index and the reflectance follow from the mean electronic permittivity. The principal indices are listed lowest first, and the birefringence is their spread.", "Tensors have x along a and y in the plane of a and b, and a Born tensor is that of the atom at its site's listed position, with a row for each direction of the field.", "The listed frequencies are harmonic, at Γ and transverse, with each degenerate set given once. Stability away from Γ wasn't calculated.", "The remaining notes are on the crystal's structure and ground state.", "The gap of a halide in r²SCAN+rVV10 is typically 25 to 35% too narrow, by our tests."], "caution": "The crystal's structure or ground state is in some doubt; see the notes after the results.", "structure": {"cell": {"a": 7.461, "c": 4.37}, "sites": [["La", "2c", "1/3", "2/3", 0.25], ["Cl", "6h", 0.3861, 0.0859, 0.25]], "relaxed_in": "r²SCAN+rVV10", "starting_structure": "a calculated one from the Materials Project"}, "values": {"static_permittivity": 8.75, "electronic_permittivity": 3.6, "ionic_permittivity": 5.15, "refractive_index": 1.9, "principal_refractive_indices": [1.871, 1.871, 1.948], "birefringence": 0.077, "reflectance_below_the_gap": 0.096, "electronic_polarisability_Å3_per_formula_unit": 11.7, "static_permittivity_tensor": [[7.87, 0, 0], [0, 7.87, 0], [0, 0, 10.5]], "electronic_permittivity_tensor": [[3.5, 0, 0], [0, 3.5, 0], [0, 0, 3.8]], "born_charges_e": [{"site": "La", "mean": 4.0, "tensor": [[3.76, -0.02, 0], [0.02, 3.76, 0], [0, 0, 4.5]]}, {"site": "Cl", "mean": -1.33, "tensor": [[-0.69, 0.01, 0], [0, -1.81, 0], [0, 0, -1.5]]}], "infrared_active_frequencies_cm-1": [153, 165, 195], "permittivity_that_each_adds": [2.23, 2.7, 0.21], "other_optical_frequencies_cm-1": [84, 105, 124, 165, 174, 177, 182, 207, 213, 214, 258], "highest_polar_longitudinal_frequency_cm-1": 255}, "measured": ["The measured highest Raman-active phonon that isn't an LO mode is 217 cm⁻¹, by Raman scattering (quoted by Pistawala et al., arXiv:2207.00629, 2022).", "A measured frequency includes anharmonicity, which a harmonic one leaves out, and a mode that the measurement doesn't see can lie higher.", "Measured: electronic permittivity 3.71 (hexagonal, single crystal, along c, IR reststrahlen reflection fit).", "Measured: highest zone-centre phonon 217 cm⁻¹ (Raman scattering).", "Measured: refractive index 1.9 (hexagonal).", "Measured: refractive index 1.9 (at 335 nm, at emission peak wavelength).", "Measured: static permittivity 8.45 (hexagonal, single crystal, in the basal plane, 293 K, IR reststrahlen reflection fit).", "Measured: static permittivity 8.02 (hexagonal, single crystal, in the basal plane, 82 K, IR reststrahlen reflection fit).", "Measured: static permittivity 9.56 (hexagonal, single crystal, along c, 82 K, IR reststrahlen reflection fit)."], "ground_state": {"method": "r²SCAN+rVV10", "program": "dft", "energy_above_hull_meV_per_atom": 0, "magnetic_order": "none"}, "notes_on_the_results": {"notes": ["Of the 5.15 that the ions add to the mean permittivity, 2.70 comes from the vibration at 165 cm⁻¹ (kinetic energy 58% Cl and 42% La) and 2.23 from that at 153 cm⁻¹ (57% Cl and 43% La). The polar vibrations' mean frequency, weighted by what each adds and taken over inverse squares, is 160 cm⁻¹.", "The lowest optical vibration's kinetic energy is 93% La, and the highest one's 100% Cl.", "The structure's symmetry forbids piezoelectricity.", "The remaining notes are on the crystal's structure and ground state.", "Learned potentials relaxed some other structures of this formula and put them higher, and DFT didn't calculate them, so one may still be lower."]}, "run_times": {"this_property": ["r²SCAN+rVV10 finite-difference Γ-point phonons with their ground state (8 atoms, 54 k-points): 21 s on 16 vCPUs (AMD EPYC).", "r²SCAN DFPT permittivity and Born charges with their ground state (8 atoms, 54 k-points, further k-points of its own for the field's response): 23 s on 4 vCPUs (AMD EPYC).", "Together these used 7.1 vCPU-minutes."]}}